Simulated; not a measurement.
{"conductor": "WSi2 (C11b)", "grain_boundary": "asymmetric 70° boundary (1 -1 0)/(5 -1 -12)", "series": ["Asymmetric high-angle grain boundaries in WSi2 (C11b)"], "method_of_the_energies": "Plane-wave PAW DFT in our DFT code, at 0 K, without vibrations or spin–orbit coupling. The periodic cell has 207 atoms, and two boundaries about 16 Å apart, which an inversion makes alike. r²SCAN relaxed its atoms (to 0.015 eV/Å, on a coarser mesh, and without the program's test for saddles) and its third vector. The energies are single points on a mesh of 24 k-points in the whole zone, in a single layer along the normal, with a Gaussian smearing of 0.15 eV extrapolated to none, and with the search for lower electronic states on. Those in PBEsol and RPBE are on r²SCAN's structures, scaled evenly to each method's own bulk volume. The plane waves fade out smoothly around 450 eV in r²SCAN, 450 eV in PBEsol and 450 eV in RPBE. The boundary's energy is the excess over the perfect crystal, strained as each grain is, on the same k-points in the plane, so that much of their error cancels.", "method_of_the_resistance": "Landauer transmission at zero bias between two semi-infinite perfect crystals, from plane-wave PAW DFT in our DFT code, in r²SCAN, PBEsol, LAK (the meta-GGA of Lebeda, Aschebrock and Kümmel) and PBEsol+SOC (with spin–orbit coupling), all on one structure. The junction's potential comes from a slab of 372 atoms, with about 20 Å or more of each crystal, k-points that span 38 Å or more, a Gaussian smearing of 0.1 eV and no search for lower electronic states. Each crystal's potential comes from a bulk run of its own. The plane waves fade out smoothly around 330 eV in r²SCAN, 330 eV in PBEsol, 570 eV in LAK and 330 eV in PBEsol+SOC. The conductance per area, G, is averaged over the electrons' energies at 300 K, with the atoms at rest, and is summed over 156 inequivalent k-points in r²SCAN, on a fixed mesh of 22×14. With G₁ and G₂ the perfect crystals' ballistic conductances, the specific resistance is 1/G − (1/G₁ + 1/G₂)/2, a formula that takes the arriving electrons' directions to be randomised. 1 fΩ m² is 10⁻¹⁵ Ω m². The junction is one boundary of the periodic cell, cut midway to the next on each side, and not relaxed again. The program's second, refined self-consistent run was left out.", "structure_found_by": "Learned potentials only proposed the structures. 4 independent searches, and one more from their best, made 10,049 trials on the learned PET-MAD-XS, many with annealing, that varied the grains' slide and the boundary's number of atoms, and exchanged unlike atoms, at the crystal's own composition. The learned PET-MAD ranked the best, and another learned potential annealed the lowest again. r²SCAN relaxed 15 candidates, and this is the lowest that ended soundly, as the relaxation's mesh ranked them. No larger repeat was tried, and the search kept the boundary to a layer about 10 Å thick.", "tests": "These tests began from our usual meshes, which have a single layer of k-points along the normal. We tested one randomly drawn high-angle boundary in each of nine conductors, in r²SCAN. Grains about 1.7 times as thick changed the energy by at most 3%. Outside MoSi2, they changed the resistance by 4% in Cu and by under 2% in the rest. In six, 18 Å of each crystal in place of 11, and a finer sum over k-points, each changed the resistance by under 1%. MoSi2's changed by 7% with a longer slab and by 2% with a finer sum. Searches twice as long, from other seeds, changed the energy by at most 1.9% for eight boundaries in elemental metals and eight in compounds, but two of their resistances by 5 and 9%. For one boundary each in CoAl, RhAl, IrAl, NiSi and NiSi2, 22 Å of each crystal in place of 15 changed the resistance by at most 0.4%, though a crystal's potential had strayed by up to 0.5 eV. On 15 ordered grain boundaries in 11 conductors, 25 Å of each crystal in the slab changed the resistance by at most 0.5%. As a second code, SIESTA with TBtrans repeated 21 of our smaller general boundaries and faults in PBEsol, on the same structures and by the same formula. Of those, 9 had guests, and all were drawn at random. Our DFT code's whole resistance differed from SIESTA's by a median 0.9%, and by at most 19%.", "lab_check": "We found no usable measurement of the resistance of a boundary or fault in such a compound. On elemental metals' clean boundaries this method missed its lab check, as in earlier studies, since real polycrystals resisted up to several times as much. These energies haven't been compared with measurements.", "geometry": {"chosen": "At random, from the boundaries with unlike planes on the two sides that fit a small periodic cell, are turned by over 15° and lie over 10° from a symmetric one. It stands for a general boundary, but isn't a draw from a real film's.", "lower grain": {"plane": "(1 -1 0)", "along_x": "[0 0 -1]"}, "upper grain": {"plane": "(5 -1 -12)", "along_x": "[-3 -3 -1]"}, "disorientation_deg": 70, "that_smallest_equivalent_rotation's_axis_from_the_boundary's_normal_deg": 74, "largest_strain_of_either_grain_in_the_plane_percent": 0.33, "r²SCAN_lattice_constants_A": [3.212, 3.212, 7.804]}, "doubts": ["Some of these results are doubtful; see the notes after them."], "energy_J_m2": {"r²SCAN": 1.82, "PBEsol": 1.75, "RPBE": 1.6}, "resistance": {"r²SCAN": {"specific_resistance_fOhm_m2": 12.2, "conductance_per_fOhm_m2": 0.05196, "perfect_crystal's_ballistic_conductance_per_fOhm_m2": {"lower grain": 0.131, "upper grain": 0.156}, "percent_of_channels_reflected": {"lower grain": 60.3, "upper grain": 66.7}, "percent_that_must_reflect_for_want_of_a_channel_at_the_same_wavevector_of_this_cell": {"lower grain": 19.0, "upper grain": 32.0}, "change_in_the_resistance_on_every_other_k_point_percent": 2.2}, "PBEsol": {"specific_resistance_fOhm_m2": 11.6, "conductance_per_fOhm_m2": 0.05496, "perfect_crystal's_ballistic_conductance_per_fOhm_m2": {"lower grain": 0.138, "upper grain": 0.168}, "percent_of_channels_reflected": {"lower grain": 60.1, "upper grain": 67.3}, "percent_that_must_reflect_for_want_of_a_channel_at_the_same_wavevector_of_this_cell": {"lower grain": 17.0, "upper grain": 32.0}, "change_in_the_resistance_on_every_other_k_point_percent": 1.3}, "LAK": {"specific_resistance_fOhm_m2": 12.8, "conductance_per_fOhm_m2": 0.04985, "perfect_crystal's_ballistic_conductance_per_fOhm_m2": {"lower grain": 0.128, "upper grain": 0.149}, "percent_of_channels_reflected": {"lower grain": 61.0, "upper grain": 66.5}, "percent_that_must_reflect_for_want_of_a_channel_at_the_same_wavevector_of_this_cell": {"lower grain": 19.0, "upper grain": 31.0}, "change_in_the_resistance_on_every_other_k_point_percent": 2.2}, "PBEsol+SOC": {"specific_resistance_fOhm_m2": 12.5, "conductance_per_fOhm_m2": 0.05178, "perfect_crystal's_ballistic_conductance_per_fOhm_m2": {"lower grain": 0.134, "upper grain": 0.164}, "percent_of_channels_reflected": {"lower grain": 61.5, "upper grain": 68.5}, "percent_that_must_reflect_for_want_of_a_channel_at_the_same_wavevector_of_this_cell": {"lower grain": 18.0, "upper grain": 33.0}, "change_in_the_resistance_on_every_other_k_point_percent": 3.3}}, "its_range_across_methods_as_percent_of_their_mean": 9.8, "resistivity_that_one_such_boundary_across_a_line_every_10_nm_would_add_uOhm_cm": {"r²SCAN": 122, "PBEsol": 116, "LAK": 128, "PBEsol+SOC": 125}, "resistance_over_that_of_a_wall_that_scatters_every_electron_at_random": {"r²SCAN": 1.7, "PBEsol": 1.8, "LAK": 1.8, "PBEsol+SOC": 1.9}, "copper_by_the_same_methods": {"of": "the mean of six asymmetric high-angle grain boundaries", "specific_resistance_fOhm_m2": {"r²SCAN": 0.185, "PBEsol": 0.184, "LAK": 0.19}, "this_one's_over_that": {"r²SCAN": 66, "PBEsol": 63, "LAK": 67}}, "another_form_of_this_boundary": {"about": "In r²SCAN, the next form, as the relaxation's mesh ranked them.", "energy_J_m2": 1.94, "specific_resistance_fOhm_m2": 11.0}, "the_boundary": {"about": "In r²SCAN, against the perfect crystal with as many atoms. An atom is disturbed if its dozen or so nearest neighbours lie, as a root mean square, over 0.26 Å from their places on either side, where one of the wrong element counts as missing.", "repeat's_area_A2": 88.8, "excess_volume_A3_per_A2": 0.18, "disturbed_atoms_per_nm2": 33.8, "thickness_of_their_layer_A": 3.7, "change_in_pairs_within_2.92_A_per_nm2": {"Si–Si": -1.1, "Si–W": -9.0, "W–W": 2.3}, "shortest_distances_A": {"Si–Si": {"here": 2.37, "in_the_bulk": 2.58}, "Si–W": {"here": 2.45, "in_the_bulk": 2.61}, "W–W": {"here": 2.7, "in_the_bulk": 3.21}}, "roomiest_hole's_distance_to_its_atoms_A": {"here": 2.05, "in_the_bulk": 1.74}}, "structure": {"repeat_in_the_plane_A": [[7.8274, 0.0, 0.0], [3.8901, 11.3424, 0.0]], "lower_crystal": {"fills_the_heights_below_A": 0.0, "vectors_A": [[3.909, 2.2685, 0.0], [-3.9184, 2.2685, 0.0], [0.0047, -2.2685, 2.27]], "atoms_A": [["W", 7.811, 7.94, -1.135], ["Si", 5.19, 7.94, -1.135], ["Si", 2.605, 7.939, -1.135]]}, "atoms_between_A": [["Si", 6.527, 3.396, 1.053], ["Si", 1.285, 3.396, 1.055], ["W", 3.905, 3.396, 1.073], ["Si", 2.622, 1.118, 1.096], ["Si", 5.202, 1.119, 1.101], ["W", 7.828, 1.129, 1.108], ["Si", 2.606, 5.676, 1.117], ["Si", 5.197, 5.678, 1.122], ["W", 7.814, 5.677, 1.122], ["W", 7.806, 10.202, 1.174], ["W", 3.899, 7.95, 1.193], ["Si", 10.432, 10.21, 1.194], ["Si", 5.186, 10.206, 1.2], ["Si", 6.517, 7.953, 1.206], ["Si", 9.103, 7.954, 1.218], ["Si", 2.605, 3.378, 3.278], ["Si", 5.212, 3.383, 3.287], ["W", 7.817, 3.422, 3.315], ["Si", 6.515, 5.692, 3.353], ["W", 3.902, 5.685, 3.353], ["Si", 9.115, 5.679, 3.356], ["Si", 1.295, 1.125, 3.366], ["Si", 6.52, 1.132, 3.375], ["W", 3.919, 1.082, 3.38], ["W", 3.9, 10.209, 3.488], ["W", 7.819, 7.956, 3.495], ["Si", 9.098, 10.193, 3.507], ["Si", 10.446, 7.966, 3.513], ["Si", 6.515, 10.191, 3.529], ["Si", 5.197, 7.97, 3.552], ["W", 3.886, 3.355, 5.417], ["Si", 1.318, 3.374, 5.464], ["Si", 6.484, 3.443, 5.482], ["Si", 5.192, 5.699, 5.549], ["Si", 2.617, 5.674, 5.552], ["W", 7.817, 1.174, 5.552], ["W", 7.816, 5.697, 5.592], ["Si", 5.216, 1.068, 5.642], ["Si", 2.59, 1.131, 5.681], ["Si", 9.128, 7.93, 5.788], ["W", 3.902, 7.885, 5.833], ["Si", 10.471, 10.25, 5.93], ["Si", 5.136, 10.247, 5.938], ["W", 7.808, 10.171, 5.976], ["Si", 6.503, 7.855, 6.023], ["Si", 9.232, 5.012, 7.483], ["Si", 6.398, 4.898, 7.496], ["W", 3.889, 4.978, 7.57], ["W", 5.871, 2.445, 7.708], ["Si", 3.292, 2.472, 7.753], ["Si", 8.424, 2.344, 7.757], ["Si", 9.126, 11.268, 8.013], ["Si", 6.511, 11.315, 8.046], ["W", 3.868, 11.289, 8.176], ["Si", 3.314, 8.783, 8.366], ["W", 5.881, 8.847, 8.377], ["Si", 8.441, 8.729, 8.384], ["Si", 5.213, 6.45, 9.022], ["W", 7.806, 6.293, 9.057], ["Si", 2.563, 6.415, 9.068], ["W", 1.938, 3.724, 9.504], ["Si", 7.184, 3.764, 9.542], ["Si", 4.563, 3.772, 9.615], ["W", 3.931, 1.283, 9.928], ["Si", 6.521, 1.274, 9.936], ["Si", 1.31, 1.25, 9.953], ["Si", 7.184, 10.134, 10.287], ["Si", 4.56, 10.118, 10.3], ["W", 9.764, 10.117, 10.301], ["Si", 6.488, 7.693, 10.782], ["W", 3.869, 7.677, 10.827], ["Si", 9.09, 7.681, 10.832], ["Si", 8.463, 5.168, 11.29], ["Si", 3.249, 5.178, 11.311], ["W", 5.869, 5.161, 11.323], ["Si", 2.608, 2.619, 11.764], ["W", 7.83, 2.65, 11.766], ["Si", 5.228, 2.641, 11.783], ["Si", 4.57, 0.134, 12.161], ["Si", 7.189, 0.144, 12.182], ["W", 1.968, 0.135, 12.187], ["Si", 10.396, 9.007, 12.62], ["W", 7.794, 9.014, 12.636], ["Si", 5.196, 9.01, 12.637], ["Si", 4.537, 6.511, 13.091], ["W", 9.763, 6.511, 13.102], ["Si", 7.158, 6.523, 13.104], ["Si", 6.508, 4.006, 13.555], ["W", 3.902, 4.004, 13.561], ["Si", 9.125, 4.014, 13.566], ["Si", 0.642, 1.494, 13.995], ["W", 5.865, 1.5, 14.007], ["Si", 3.26, 1.503, 14.014], ["Si", 6.484, 10.345, 14.447], ["W", 3.879, 10.349, 14.448], ["Si", 9.101, 10.358, 14.459], ["Si", 8.442, 7.859, 14.896], ["W", 5.838, 7.858, 14.91], ["Si", 3.237, 7.866, 14.914], ["Si", 2.579, 5.359, 15.356], ["W", 7.803, 5.364, 15.364], ["Si", 5.196, 5.371, 15.371], ["Si", 4.539, 2.855, 15.808], ["W", 1.935, 2.862, 15.815], ["Si", 7.158, 2.868, 15.821]], "upper_crystal": {"fills_the_heights_above_A": 16.041, "vectors_A": [[7.8274, 0.0, 0.0], [3.8901, 11.3424, 0.0], [1.9595, -2.498, 0.4526]], "atoms_A": [["W", 5.835, 4.212, 17.625], ["Si", 4.538, 2.855, 15.807], ["Si", 3.258, 1.517, 14.013]]}}, "notes_on_the_results": {"doubts": ["In r²SCAN, PBEsol, LAK and PBEsol+SOC: a crystal has few channels. "]}, "run_times": ["r²SCAN relaxation of the bulk, in our DFT code (3 atoms): 50 s on 16 vCPUs (AMD EPYC).", "r²SCAN relaxation of the two strained crystals, in our DFT code (3 atoms): 314 s on 16 vCPUs (Intel Xeon 6975P-C).", "search for the boundary's low forms, on the learned potentials PET-MAD-XS and PET-MAD, 5 runs: 5,473 to 5,510 s each on 32 vCPUs (AMD EPYC).", "anneals by molecular dynamics, and relaxations with a learned potential, and not DFT, 3 runs (204 to 216 atoms): 579 to 795 s each on one shared H100.", "r²SCAN relaxation of a form of the boundary, in our DFT code, 15 runs (198 to 216 atoms): 12 to 27 s each on one H100.", "r²SCAN single points of the grains' perfect crystals, in our DFT code, 2 runs (3 atoms): 7 to 24 s each on one H100.", "r²SCAN single point of the bicrystal, in our DFT code, 2 runs (207 atoms): 37 to 54 s each on one H100.", "PBEsol relaxation of the bulk, in our DFT code (3 atoms): 18 s on one H200.", "PBEsol single point of the bicrystal, in our DFT code (207 atoms): 22 s on one H100.", "PBEsol single points of the grains' perfect crystals, in our DFT code (3 atoms): 10 s on one H100.", "RPBE relaxation of the bulk, in our DFT code (3 atoms): 15 s on one H200.", "RPBE single point of the bicrystal, in our DFT code (207 atoms): 23 s on one H100.", "RPBE single points of the grains' perfect crystals, in our DFT code (3 atoms): 10 s on one H100.", "r²SCAN transmission in our DFT code, 2 runs (372 atoms): 197 s each on one H100.", "PBEsol transmission in our DFT code (372 atoms): 187 s on one H100.", "LAK transmission in our DFT code (372 atoms): 309 s on one H100.", "PBEsol+SOC transmission in our DFT code (372 atoms): 1,101 s on one H100."]}